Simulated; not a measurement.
{"formula": "Sr2MgH6", "space_group": "P-3m1", "property": "refractive index and optical absorption", "method": {"name": "r²SCAN by independent particles, moved to HSE06's gap, without excitons, local fields, phonons or spin–orbit coupling", "program": "dft", "known_error": "In our tests on 54 crystals with direct gaps over 1.2 eV, it missed the refractive index measured below the gap by 3% on average, while Abbe numbers were about a quarter too high, and absorption near the edge was often only half the measured."}, "notes": ["The onsets share the error of HSE06's gap. In our tests on 150 semiconductors to which it gave 1 to 4 eV, HSE06 missed the measured gap by 0.3 eV on average, and was up to about 1 eV too narrow in ionic ones.", "The remaining notes are on the crystal's structure and ground state.", "The gap in r²SCAN is typically 20 to 30% too narrow, by our tests."], "structure": {"cell": {"a": 5.471, "c": 4.187}, "sites": [["Sr", "2d", "1/3", "2/3", 0.2636], ["Mg", "1a", 0, 0, 0], ["H", "6i", 0.1767, 0.8233, 0.7652]], "relaxed_in": "r²SCAN", "starting_structure": "a calculated one from the Materials Project"}, "values": {"refractive_index_at_long_wavelengths": 2.01, "electronic_permittivity": 4.05, "refractive_index_at_589_nm": 2.09, "refractive_index_at_589_nm_by_polarisation": {"across c": 2.08, "along c": 2.11}, "birefringence_at_long_wavelengths": 0.022, "birefringence_at_589_nm": 0.03, "abbe_number": 19, "onset_of_direct_absorption_at_1_per_μm_eV": 4.33, "onset_above_band_gap_eV": 0.6, "onset_of_direct_absorption_at_10_per_μm_eV": 4.6, "direct_absorption_at_589_nm_per_μm": 0, "efficiency_of_an_ideal_solar_cell_0.5_μm_thick_by_direct_absorption_percent": 0.0}, "ground_state": {"method": "r²SCAN", "program": "dft", "energy_above_hull_meV_per_atom": 5, "magnetic_order": "none"}, "notes_on_the_results": {"notes": ["Every transition is moved up by 0.42 eV, which makes the least direct gap 4.15 eV, as in HSE06. The band gap in HSE06 is 3.72 eV, and without phonons nothing is absorbed between the two.", "The transition across r²SCAN's least direct gap, at Γ, is forbidden or nearly so: its Kane energy 2|p|²/m is under 0.01 eV. The first transition at that point whose mean Kane energy is 1 eV or more lies 2.16 eV higher.", "Some polarisation reaches 1 per μm at 4.31 eV, and at 4.54 eV all of them do, a spread of 0.23 eV. By axis, it is first reached at 4.54 eV across c and 4.31 eV along c.", "Up to 11 eV, the mean ε₂, smoothed, has a peak of 7.7 at 6.1 eV."]}, "run_times": {"this_property": ["HSE06 single point with band energies (9 atoms, 60 k-points, bands at 3 k-points): 8 s on 16 vCPUs (AMD EPYC).", "r²SCAN single point with independent-particle optics, 2 runs (9 atoms, 175 k-points): 6 s (1 k-point for the optics, 26 empty bands) and 1.9 min (36 empty bands) on 4 vCPUs (AMD EPYC).", "Together these used 10 vCPU-minutes."]}}